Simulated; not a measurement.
{"material": "amorphous B₇₄N₂₆ at 3.061 g/cm³", "family": "covalent amorphous films", "design": {"base": "B", "second": "N", "second_percent": 26, "third": null, "third_percent": 0, "fourth": null, "fourth_percent": 0, "packing": 102}, "nominal_atomic_percent": {"B": 74.0, "N": 26.0}, "method": "One cell of this glass, which learned potentials quenched from the melt and DFT then relaxed. One cell's values scatter about the glass's. Springs hindered gas molecules from forming while it was hot, and where there is Si they also hinder any O from bonding to C or H. The density is an input. So fast a quench leaves far more dangling bonds than a real film has, and the composition may really crystallise or unmix. VASP then calculated the cells in r²SCAN+rVV10 at one k-point, without spin. A cell counts as relaxed if no force is over 0.15 eV/Å. A learned potential proposes how the ions follow a strain or a field, and directions in which it slides are pinned. That can leave one cell's modulus a fifth too high. The moduli are Voigt's averages, an upper bound. Neighbours are counted within 0.4 Å of the sum of their covalent radii but not across four-membered rings, and their means are over the atoms other than hydrogen. The mean bond length averages each kind of bond's median, and leaves out bonds to hydrogen. The formation energy is from the elements' crystals and molecules, whose runs had their own cutoff and k-meshes, with no correction. The electrons' responses are plain r²SCAN's. The spectrum is of independent electrons on a finer mesh, with the empty bands raised by HSE06's shift. The index is at 633 nm, from ε∞ in a finite field, with that spectrum's dispersion. A defect's absorption can pull a cell's index below √ε∞.", "check_against_measurements": {"summary": "Against measurements on deposited films, at their measured densities, this method's mean error, and its root-mean-square error in a change, were: Young's modulus 15% high and 31% (9 cases, and 4 with no value); index 31% high and 76% (10 cases, and 7 with no value); dielectric constant κ 4% low and 23% (13 cases, and 1 with no value). Over amorphous materials of all sorts, they were 1% high and 2% for 50 bond lengths, and 1% high and 13% for 53 coordination numbers. The index did no better than predicting no change. No formation energy or thermal conductivity was compared.", "properties": {"Young's modulus": {"bar": "missed, with an error in a change of 31%, against a bar of 22% and 143% for predicting no change", "least_change_taken_as_resolved": "37%"}, "dielectric constant κ": {"bar": "missed, with an error in a change of 23%, against a bar of 15% and 40% for predicting no change", "least_change_taken_as_resolved": "27%"}, "mean bond length": {"bar": "missed, with an error in a change of 2.7% among films, against a bar of 2% and 22% for predicting no change", "least_change_taken_as_resolved": "4%"}, "mean coordination number": {"bar": "missed, with an error in a change of 13% (15% among films), against a bar of 10% and 69% for predicting no change", "least_change_taken_as_resolved": "17%"}}, "failed": {"refractive index": "an error in a change of 76%, against a bar of 3.5% and 18% for predicting no change"}}, "atoms_in_the_cell": {"B": 74, "N": 26}, "density_g_per_cm3": 3.061, "youngs_modulus_gpa": 548.18, "mean_coordination": 4.74, "mean_bond_length_angstrom": 1.65, "formation_energy_ev_per_atom": -0.258, "pressure_gpa": 21.61, "bulk_modulus_gpa": 338.322, "shear_modulus_gpa": 222.846, "hse06_gap_between_levels_at_gamma_ev": 0.956, "failures": ["It gave no response to a field. Its ε∞ was very uneven or far too large, as a level in the gap can make it, and is left out."], "structure_from_the_learned_potential": {"cubic_cell_side_angstrom": 8.579, "positions_angstrom": {"B": [[1.937, 3.024, 5.198], [7.002, 0.19, 3.787], [0.489, 3.655, 3.104], [6.135, 4.232, 0.322], [5.552, 3.893, 3.992], [8.153, 4.937, 2.475], [7.144, 1.97, 1.73], [0.83, 5.125, 3.676], [6.45, 1.376, 0.332], [0.904, 2.239, 7.94], [3.87, 7.972, 7.109], [0.76, 2.099, 2.604], [0.205, 3.876, 4.843], [5.343, 4.598, 2.328], [1.224, 5.245, 5.364], [5.46, 2.099, 1.433], [3.309, 6.408, 3.988], [1.582, 8.091, 4.558], [8.211, 3.311, 1.56], [7.993, 6.306, 1.4], [1.63, 0.059, 0.55], [5.343, 0.003, 3.492], [3.749, 3.225, 7.409], [0.445, 6.508, 2.736], [6.664, 4.965, 3.353], [0.624, 6.714, 4.461], [6.445, 6.166, 4.533], [8.099, 0.802, 2.596], [3.806, 3.962, 0.514], [2.687, 5.637, 6.23], [1.342, 7.598, 6.875], [0.235, 6.443, 6.162], [8.349, 4.698, 6.179], [2.792, 5.903, 8.214], [1.912, 6.508, 1.945], [8.056, 4.093, 7.778], [4.503, 0.833, 2.111], [0.653, 2.313, 4.408], [0.881, 0.835, 3.588], [6.331, 7.251, 3.248], [3.902, 8.038, 1.197], [5.031, 7.416, 2.254], [7.811, 7.75, 2.437], [6.96, 4.466, 4.981], [7.46, 0.315, 1.104], [2.454, 0.145, 2.999], [1.645, 4.304, 0.418], [0.428, 6.469, 0.145], [5.846, 7.391, 8.51], [5.118, 6.374, 5.624], [6.54, 7.162, 1.478], [0.065, 0.949, 5.739], [2.18, 2.734, 6.855], [3.205, 1.567, 7.846], [5.016, 2.127, 5.589], [2.225, 2.167, 1.681], [6.808, 5.176, 1.557], [2.654, 1.137, 6.209], [2.55, 4.28, 7.486], [5.976, 4.218, 6.451], [4.163, 4.262, 4.906], [4.254, 8.553, 4.737], [4.255, 5.852, 1.938], [5.389, 5.722, 8.31], [2.409, 4.275, 2.931], [4.682, 1.031, 0.201], [6.837, 2.037, 7.429], [5.972, 1.557, 3.067], [8.017, 0.136, 8.073], [6.205, 0.067, 6.254], [3.704, 2.189, 3.913], [7.079, 6.538, 6.826], [8.228, 5.658, 7.56], [7.658, 7.129, 5.152]], "N": [[1.464, 0.198, 5.908], [8.333, 1.442, 7.218], [4.027, 5.527, 0.398], [1.665, 5.823, 0.626], [2.951, 5.729, 2.759], [3.058, 7.824, 4.09], [1.936, 1.449, 0.322], [5.285, 2.447, 4.012], [0.371, 3.468, 0.217], [2.727, 6.955, 7.096], [4.541, 8.115, 8.441], [5.095, 3.515, 1.209], [5.743, 5.682, 6.814], [3.737, 1.316, 5.173], [7.431, 0.039, 5.212], [5.949, 1.47, 6.43], [0.751, 7.901, 8.245], [6.827, 7.886, 7.449], [3.004, 3.514, 4.193], [2.572, 3.626, 1.475], [3.813, 5.692, 5.18], [3.231, 1.416, 2.678], [4.652, 3.485, 6.194], [2.392, 7.96, 1.618], [6.701, 3.539, 7.633], [4.855, 7.87, 5.948]]}}, "structure_relaxed_by_dft": {"cubic_cell_side_angstrom": 8.579, "positions_angstrom": {"B": [[1.953, 3.067, 5.178], [7.007, 0.209, 3.814], [0.448, 3.655, 3.102], [6.119, 4.183, 0.364], [5.528, 3.915, 3.934], [8.053, 4.899, 2.429], [7.123, 1.97, 1.745], [0.878, 5.086, 3.669], [6.491, 1.383, 0.312], [0.934, 2.238, 7.927], [3.863, 7.956, 7.109], [0.736, 2.098, 2.576], [0.296, 3.847, 4.838], [5.293, 4.64, 2.336], [1.221, 5.221, 5.419], [5.427, 2.035, 1.413], [3.255, 6.4, 4.037], [1.637, 8.091, 4.542], [8.265, 3.218, 1.584], [7.991, 6.301, 1.389], [1.605, 0.043, 0.56], [5.369, 0.022, 3.535], [3.765, 3.202, 7.387], [0.382, 6.466, 2.76], [6.644, 4.96, 3.297], [0.693, 6.68, 4.44], [6.414, 6.182, 4.511], [8.085, 0.803, 2.601], [3.799, 3.96, 0.517], [2.706, 5.614, 6.287], [1.347, 7.614, 6.848], [0.244, 6.541, 6.088], [8.135, 4.666, 6.023], [2.778, 5.921, 8.218], [1.872, 6.492, 1.961], [8.077, 4.071, 7.812], [4.53, 0.768, 2.163], [0.641, 2.31, 4.452], [0.883, 0.898, 3.621], [6.317, 7.261, 3.273], [3.849, 7.964, 1.193], [5.031, 7.524, 2.246], [7.828, 7.731, 2.45], [6.788, 4.56, 4.929], [7.514, 0.275, 1.131], [2.473, 0.132, 3.012], [1.673, 4.29, 0.428], [0.428, 6.428, 0.111], [5.839, 7.445, 8.536], [5.127, 6.382, 5.64], [6.537, 7.175, 1.529], [0.072, 0.958, 5.749], [2.178, 2.742, 6.84], [3.13, 1.549, 7.793], [5.043, 2.128, 5.585], [2.239, 2.135, 1.696], [6.649, 5.34, 1.5], [2.649, 1.17, 6.172], [2.554, 4.286, 7.512], [5.966, 4.228, 6.497], [4.179, 4.268, 4.906], [4.28, 8.572, 4.757], [4.215, 5.905, 1.921], [5.414, 5.77, 8.359], [2.465, 4.267, 2.918], [4.702, 1.082, 0.111], [6.877, 2.021, 7.461], [5.971, 1.564, 3.06], [8.037, 0.115, 8.065], [6.216, 0.062, 6.276], [3.724, 2.176, 3.92], [7.131, 6.5, 6.814], [8.413, 5.589, 7.367], [7.63, 7.141, 5.137]], "N": [[1.478, 0.221, 5.882], [8.357, 1.433, 7.219], [4.023, 5.543, 0.397], [1.674, 5.817, 0.642], [2.941, 5.749, 2.776], [3.083, 7.834, 4.106], [1.947, 1.424, 0.331], [5.294, 2.462, 3.991], [0.386, 3.461, 0.244], [2.729, 6.965, 7.103], [4.496, 8.154, 8.447], [5.082, 3.495, 1.198], [5.753, 5.693, 6.863], [3.753, 1.327, 5.188], [7.46, 0.052, 5.216], [5.963, 1.467, 6.443], [0.755, 7.887, 8.224], [6.857, 7.853, 7.471], [3.033, 3.507, 4.179], [2.596, 3.615, 1.498], [3.81, 5.686, 5.205], [3.243, 1.383, 2.694], [4.673, 3.474, 6.2], [2.366, 7.948, 1.639], [6.722, 3.56, 7.673], [4.853, 7.87, 5.98]]}}, "run_times": ["melt and quenches on learned NEPs in LAMMPS, and an anneal on PET-MAD-S 1.6, 6 runs (100 atoms): 3,576 to 5,755 s each on 4 vCPUs (AMD EPYC, Intel Xeon).", "r²SCAN+rVV10 relaxation in VASP, 6 runs (100 atoms): 422 to 894 s each on 16 vCPUs (AMD EPYC).", "r²SCAN response to a field in VASP, 2 runs (100 atoms): 456 to 833 s each on 16 vCPUs (AMD EPYC, Intel Xeon).", "r²SCAN+rVV10 force constants in VASP, 2 runs (100 atoms): 329 to 568 s each on 16 vCPUs (AMD EPYC, Intel Xeon).", "r²SCAN+rVV10 elastic constants in VASP, 6 runs (100 atoms): 518 to 1,134 s each on 16 vCPUs (AMD EPYC, Intel Xeon).", "HSE06 levels in VASP, 4 runs (100 atoms): 51 to 63 s each on 16 vCPUs (AMD EPYC).", "r²SCAN optical spectrum in VASP, 4 runs (100 atoms): 129 to 245 s each on 16 vCPUs (AMD EPYC, Intel Xeon).", "r²SCAN response to a field in VASP, with no result, 2 runs: 976 to 2,942 s each on 16 vCPUs (AMD EPYC, Intel Xeon)."]}